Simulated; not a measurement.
{"formula": "ZnSb2O6", "space_group": "P4_2/mnm", "property": "lattice thermal conductivity", "of": {"temperature_K": 600}, "method": {"name": "the phonons' Boltzmann equation with three-phonon, four-phonon and isotope scattering, and wave-like tunnelling between branches, on forces from r²SCAN", "program": "The DFT code, phono3py 4.13 and FourPhonon 1.3, with our own scripts for the force constants", "known_error": "In our test of r²SCAN near 300 K on 44 crystals that are bonded in three dimensions, it lay typically 13% above single crystals' measured values and 50% above polycrystals', and one in ten was off by a factor of 2."}, "notes": ["The conductivity is a mean over directions, for the perfect lattice as it is at 0 K, whether or not that survives to this temperature.", "The force constants were fitted to the forces in 66 randomly displaced supercells, with Born charges found by perturbation theory with r²SCAN.", "The strongest bonds set the cubic forces' share, which says little of a loosely held atom.", "The carriers' medians are weighted by the heat that each mode carries, and that of the free path needn't be the product of the other two. These medians follow whichever modes still carry the heat, so more scattering can raise them.", "Branches are counted from the lowest at each wavevector.", "The phonons' mesh has 405 wavevectors, and a listed mode's share of the heat is that of all its equivalent wavevectors together. The modes nearest Γ also stand for the longer waves that the mesh misses, so their shares, and those of the lowest frequencies, depend on the mesh.", "Tunnelling between branches is in the conductivity, and is left out of the shares of the heat and of the medians.", "The grains' walls are taken to scatter every phonon.", "An element's sites are numbered in the order in which the structure lists them.", "Wavevectors q are in the reciprocal axes of the conventional cell.", "The values leave out spin–orbit coupling.", "The remaining notes are on the crystal's structure and ground state.", "The gap of an oxide of Zn, Cd, In or tetravalent Sn in r²SCAN is often half the real one."], "values": {"conductivity_W_per_m_K": 8.8, "conductivity_by_axis_W_per_m_K": {"a": 8.6, "b": 8.6, "c": 9.1}, "isotopically_pure_conductivity_W_per_m_K": 8.9, "conductivity_in_100_nm_grains_W_per_m_K": 6.2, "frequency_below_which_heat_is_carried_in_100_nm_grains_cm-1": {"50%": 100, "90%": 237}, "percent_of_heat_by_the_lowest_three_branches_in_100_nm_grains": 56, "lattice_thermal_diffusivity_mm2_per_s": 2.6, "isochoric_heat_capacity_MJ_per_m3_K": 3.35, "heat_carriers": {"median_free_path_nm": 30, "median_speed_km_per_s": 3.7, "median_lifetime_ps": 7.0, "percent_of_heat_capacity_that_carries_half_the_heat": 0.96}, "frequency_below_which_heat_is_carried_cm-1": {"50%": 82, "90%": 208}, "percent_of_heat_by_frequency_cm-1": {"0 to 50": 24, "50 to 100": 38, "100 to 150": 19, "150 to 200": 8, "200 to 250": 5, "250 to 300": 2, "over 300": 4}, "percent_of_heat_by_branch": {"1": 30, "2": 19, "3": 19, "4": 3, "5": 5, "6": 3, "7 to 54": 22}, "modes_that_carry_the_most_heat": [{"branch": 3, "at": "q = (1/9, 0, 0)", "equivalent_wavevectors": 4, "frequency_cm-1": 49, "speed_km_per_s": 6.1, "lifetime_ps": 26, "percent_of_heat": 4.6}, {"branch": 3, "at": "q = (1/9, 0, 1/5)", "equivalent_wavevectors": 8, "frequency_cm-1": 74, "speed_km_per_s": 7.0, "lifetime_ps": 11, "percent_of_heat": 4.1}, {"branch": 1, "at": "q = (1/9, 0, 1/5)", "equivalent_wavevectors": 8, "frequency_cm-1": 39, "speed_km_per_s": 3.7, "lifetime_ps": 37, "percent_of_heat": 3.8}, {"branch": 1, "at": "q = (1/9, 0, 0)", "equivalent_wavevectors": 4, "frequency_cm-1": 30, "speed_km_per_s": 3.7, "lifetime_ps": 52, "percent_of_heat": 3.3}, {"branch": 3, "at": "q = (0, 0, 1/5)", "equivalent_wavevectors": 2, "frequency_cm-1": 56, "speed_km_per_s": 7.7, "lifetime_ps": 26, "percent_of_heat": 3.2}, {"branch": 1, "at": "q = (2/9, 1/9, 0)", "equivalent_wavevectors": 8, "frequency_cm-1": 60, "speed_km_per_s": 5.4, "lifetime_ps": 13, "percent_of_heat": 2.3}, {"branch": 2, "at": "q = (1/9, 0, 0)", "equivalent_wavevectors": 4, "frequency_cm-1": 42, "speed_km_per_s": 5.2, "lifetime_ps": 18, "percent_of_heat": 2.2}, {"branch": 2, "at": "q = (1/9, 0, 1/5)", "equivalent_wavevectors": 8, "frequency_cm-1": 49, "speed_km_per_s": 4.6, "lifetime_ps": 14, "percent_of_heat": 2.2}], "heat_capacity_weighted_anharmonic_linewidth_percent_of_frequency": 2.5, "cubic_forces_at_classical_thermal_displacements_percent_of_harmonic": 19, "four_phonon_percent_of_heat_carrying_phonons_scattering": 10, "tunnelling_percent_of_conductivity": 6}, "structure": {"cell": {"a": 4.682, "c": 9.294}, "sites": [["Zn", "2a", 0, 0, 0], ["Sb", "4e", 0, 0, 0.3322], ["O", "4f", 0.3111, 0.3111, 0], ["O", "8j", 0.3007, 0.3007, 0.3267]], "relaxed_in": "r²SCAN", "starting_structure": "a measured one from the Crystallography Open Database"}, "ground_state": {"method": "r²SCAN", "program": "dft", "energy_above_hull_meV_per_atom": 0, "magnetic_order": "none"}, "notes_on_the_results": {"notes": ["The conductivity would be 13% higher without four-phonon scattering, and 1% higher in the relaxation-time approximation.", "Our own correction for the longest sound waves, which phono3py's mesh samples poorly, gives 13% of the conductivity.", "Tunnelling isn't calculated again for the mean values without four-phonon scattering, with one isotope of each element and in grains, but is held at 0.55 W/(m K).", "By the fitted force constants, the lowest optical mode at Γ is 107 cm⁻¹, moving the atoms mostly perpendicular to c, with 87% of its kinetic energy on Sb and 13% on O (12% on O2); and the lowest mode of the waves that double the cell, at Z, is 63 cm⁻¹, moving the atoms mostly perpendicular to c, with 58% of its kinetic energy on Sb, 24% on Zn and 18% on O (14% on O2).", "A separate calculation of its harmonic spectrum, by frozen waves, found no imaginary mode at its own wavevectors."]}, "run_times": {"this_property": ["Drawing of randomly displaced supercells: 2 s on 4 vCPUs (AMD EPYC).", "r²SCAN single point, 70 runs: from 9 s (54 atoms, 12 k-points) to 63 s (90 atoms, 3×3×3 k-mesh) on 16 vCPUs (AMD EPYC), summing to 21 min.", "r²SCAN DFPT permittivity and Born charges with their ground state (18 atoms, 64 k-points, further k-points of its own for the field's response): 34 s on 16 vCPUs (AMD EPYC).", "phono3py and FourPhonon, phonon Boltzmann transport with three-phonon scattering and randomly sampled four-phonon processes, after a fit of force constants to given forces (18 atoms, 405 three-phonon q-points): 2.8 min on 16 vCPUs (Intel Xeon).", "Together these used 6.6 vCPU-hours."]}}